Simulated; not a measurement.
{"formula": "PrPd2Si2", "space_group": "I4/mmm", "property": "orbital make-up of the electronic states", "method": {"name": "r²SCAN, with Löwdin's projections of the states", "program": "our DFT code", "known_error": "In our tests on 61 crystals, our DFT code and VASP agreed within 0.05 eV on a centre and 1 point on a share nine times in ten, but another choice of orbitals often changes a share by 10 to 60% of itself, and typically moves a centre by 0.1 eV, or by 0.3 for an early metal's d and 0.7 for a metal's p."}, "notes": ["Our DFT code projects the states on free atoms' orbitals, made orthogonal by Löwdin's method, and our own script averages over energy, so counts and shares are approximate.", "A shell's centre is the mean energy of the middle 80% of its filled states, over all its element's atoms, and its marks are the means around their 10% and 90% points. Its count includes its share of the bonds, so a formally empty shell has one too.", "Energies are from the Fermi level, and states are counted down to −12 eV, or −17 for Pr 5d and Si 3p. A shell may have gaps between its marks, so its centre is a mean and needn't be a level. Weight in a distant band can pull a mark far out, and the centre too.", "Densities of states are of both spins, and are converged to about 5%, except beside narrow peaks and in dips. Those at the Fermi level are averaged over about 0.1 eV, so beside a steep edge they take in its tail.", "The rest of the states lies in shells that aren't named, such as most elements' outer s, or in no orbital, as between the atoms. Most metals' empty p shells aren't projected on, so their neighbours' counts and shares take in part of that weight.", "The d shell of Pr is wide enough to take in part of the neighbours' states, so its weight in the filled states and at the Fermi level can be too high.", "The remaining notes are on the crystal's structure and ground state.", "Pr is calculated as trivalent, with its 4f electrons held in the core, so their moment and levels are left out. Its PAW file is pslibrary's, regenerated with an added f projector that was set by agreement with VASP."], "structure": {"cell": {"a": 4.245, "c": 9.927}, "sites": [["Pr", "2a", 0, 0, 0], ["Pd", "4d", 0, 0.5, 0.25], ["Si", "4e", 0, 0, 0.3793]], "relaxed_in": "r²SCAN", "starting_structure": "a calculated one from the Materials Project"}, "values": {"filled_shells": {"Pr 5d": {"electrons_per_atom": 2.2, "centre_eV": -2.49, "lower_mark_eV": -7.4, "upper_mark_eV": -0.3}, "Pd 4d": {"electrons_per_atom": 9.3, "centre_eV": -3.72, "lower_mark_eV": -5.4, "upper_mark_eV": -1.8}, "Si 3p": {"electrons_per_atom": 2.9, "centre_eV": -3.33, "lower_mark_eV": -6.2, "upper_mark_eV": -0.6}}, "states_at_the_fermi_level_per_eV_per_atom": 0.43, "mean_states_per_eV_per_atom_in_ranges_from_the_fermi_level": {"−1.5 to 0 eV": 0.61, "−0.3 to 0 eV": 0.52, "0 to 0.3 eV": 0.37, "0 to 1.5 eV": 0.31}, "shares_at_the_fermi_level_percent": {"Si 3p": 31, "Pd 4d": 29, "Pr 5d": 28, "the rest": 12}, "states_at_the_fermi_level_per_eV_per_atom_of_its_element": {"Pr 5d": 0.61, "Pd 4d": 0.31, "Si 3p": 0.33}}, "ground_state": {"method": "r²SCAN", "program": "our DFT code", "energy_above_hull_meV_per_atom": 0, "magnetic_order_without_4f_moments": "none"}, "notes_on_the_results": {"notes": ["Within 1.5 eV of the Fermi level the density of states, per eV and atom and averaged over about 0.1 eV, is highest (1.01) at −0.55 eV. It stays above half of that from −0.88 to −0.12 eV. Within 1.5 eV of the Fermi level it is lowest (0.21) at the upper end of that range."]}, "run_times": {"this_property": ["Our DFT code, r²SCAN single point with density of states (5 atoms, 9×9×9 k-mesh, 17×17×17 k-mesh for the density of states): 29 s on 4 vCPUs (AMD EPYC)."]}}